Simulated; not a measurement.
{"material": "amorphous Ta₅₃Ti₂₈Nb₁₁Si₈ oxide", "nominal_atomic_percent": {"Nb": 3.31, "O": 69.88, "Si": 2.41, "Ta": 15.96, "Ti": 8.43}, "how_its_cells_were_made": "The learned potential PET-MAD-S 1.6 cooled 6 melts of about 100 atoms (starting temperature 3800 to 4500 K) at 83 to 99 K/ps, with its pressure corrected to DFT's, to 45% of their starting temperature, and then to 300 K in a few ps. VASP, in r²SCAN+rVV10 without spin, then relaxed each glass's atoms and volume at 0 K. Springs kept the hot anions from pairing. So fast a quench leaves more disorder than a real glass has, and the composition may really crystallise or unmix.", "cells": 6, "density": {"method": "The volume that VASP's r²SCAN+rVV10 gave after the learned potential's quench.", "known_error": "It was 4% from the measured density (root mean square) in 45 oxide glasses and dense films.", "g_per_cm3": 6.03}, "thermal_conductivity": {"method": "Calculated by the harmonic theory of Allen and Feldman, in r²SCAN+rVV10 without spin, by our plane-wave PAW DFT code. That relaxed each cell's atoms again at its volume, to 0.003 eV/Å, and found its force constants by perturbation theory, at 500 eV and Γ. They were interpolated to 4×4×4 wavevectors, with the long-ranged forces of the Born charges. A mode's diffusivity sums its couplings to the others by the heat flux, and we gave that sum's delta function a Gaussian's standard deviation of 1.1 to 1.3 meV, which is four spacings of the lower half of the modes. The modes have Bose–Einstein statistics, and the structure is frozen at every temperature. Anharmonicity, the long free paths of sound waves, any electrons' heat and a film's interfaces are left out.", "known_error": "It usually reads low, and it failed its check on films. For about 55 bulk oxide glasses at room temperature, it gave a median 0.8 of the measured value, and 0.65 to 1.1 for eight in ten. About a quarter of those were measured as diffusivities, which we multiplied by our own heat capacities. For 19 oxide and nitride films the median was 0.8 too, but that range was 0.5 to 1.6, and it predicted the changes between one laboratory's films no better than assuming none. In–Zn and In–Ga–Zn oxides read 0.45 to 0.75, and no oxide of Hf or Zr could be checked. Other temperatures are nearly unchecked, and the cold values can be much lower still, as Si₃N₄'s was at 100 K.", "numerical_tests": "In tests on three to fourteen oxide cells each, other k-points, a higher cutoff or HSE06 moved the value at 300 K by under 2%. Twice the atoms moved Al₂O₃'s by 2%, and SiO₂'s by −1 ± 8%. VASP's force constants, with our own sum, agreed within 3% in two cells.", "cautions": ["Some of these results are doubtful; see the notes after them."], "at_300_k_w_per_m_k": 0.77, "its_standard_error_over_the_cells": 0.01, "by_cell_at_300_k_w_per_m_k": {"1": 0.729, "2": 0.757, "3": 0.805, "4": 0.762, "5": 0.817, "6": 0.75}, "thermal_diffusivity_at_300_k_mm2_per_s": 0.34, "by_temperature_w_per_m_k": {"100 K": 0.381, "150 K": 0.526, "200 K": 0.632, "250 K": 0.711, "300 K": 0.77, "400 K": 0.848, "500 K": 0.894, "600 K": 0.923}, "notes_on_the_results": {"cautions": ["In cells 1, 3, 5 and 6, some interpolated modes away from Γ are imaginary, and are left out."]}}, "minimum_thermal_conductivity": {"method": "Cahill and Pohl's formula, for comparison, with the speeds of sound from Voigt's averages of VASP's r²SCAN+rVV10 elastic constants. For those a learned potential proposed how the ions follow a strain.", "known_error": "For about 75 oxides and nitrides, the value at 300 K was a median 1.0 times the measured one, and 0.7 to 1.6 for eight in ten. Such cells' Young's moduli average about a fifth under the measured ones, so the speeds are probably a tenth low.", "longitudinal_and_transverse_speeds_km_per_s": [4.45, 2.46], "at_300_k_w_per_m_k": 0.85, "at_high_temperature_w_per_m_k": 0.93}, "thermodynamics": {"method": "Our harmonic sums over the same r²SCAN+rVV10 modes of our DFT code, at constant volume.", "known_error": "They weren't checked against measurements. They leave out anharmonicity, expansion, the glass transition and the configurational entropy.", "heat_capacity_j_per_g_k": {"100 K": 0.153, "150 K": 0.231, "200 K": 0.293, "250 K": 0.34, "300 K": 0.376, "400 K": 0.424, "500 K": 0.452, "600 K": 0.47}, "vibrational_entropy_at_300_k_j_per_k_and_mole_of_atoms": 18.9, "zero_point_energy_mev_per_atom": 75.0}, "vibrations": {"method": "Our sums over the same harmonic r²SCAN+rVV10 modes and Allen–Feldman diffusivities of our DFT code, with the cells pooled. A participation ratio is 1 where all atoms share a mode's energy equally.", "known_error": "They weren't checked against measurements. In four cells of various glasses, VASP's wavenumbers agreed within about 5 cm⁻¹ (root mean square). So small a cell describes the lowest band poorly, and overstates a localised mode's participation ratio.", "columns": ["per cent of the modes", "their mean diffusivity in mm²/s", "per cent of the conductivity at 300 K", "their mean participation ratio at Γ", "per cent of the infrared intensity at Γ, by the Born charges of every cell"], "by_wavenumber_per_cm": {"0 to 100": [9.0, 0.575, 20.8, 0.23, 0.7], "100 to 200": [16.4, 0.376, 23.9, 0.37, 4.2], "200 to 300": [16.6, 0.333, 20.0, 0.43, 11.9], "300 to 400": [14.3, 0.301, 13.9, 0.39, 13.5], "400 to 500": [12.3, 0.222, 7.7, 0.31, 13.2], "500 to 600": [8.9, 0.224, 4.7, 0.24, 16.5], "600 to 700": [8.6, 0.253, 4.2, 0.23, 20.5], "700 to 800": [4.2, 0.311, 2.0, 0.22, 9.0], "800 to 900": [4.2, 0.374, 1.9, 0.22, 5.1], "900 to 1000": [4.1, 0.228, 0.9, 0.16, 3.4], "1000 to 1100": [1.5, 0.104, 0.1, 0.07, 1.9], "1100 to 1200": [0.1, 0.04, 0.0, 0.04, 0.1]}}, "dielectric_response": {"method": "Perturbation theory in r²SCAN+rVV10 by our DFT code, on a shifted 2×2×2 mesh, with the ions' part from the harmonic modes at Γ. One soft mode can dominate that part in a cell, so these are medians over every cell.", "known_error": "These weren't themselves checked against measurements. In 356 oxide cells both constants were a median 2% above those of a method in VASP, whose static constant erred by about 25% against measured oxides. That one was 1.6 to 1.8 times too high for five of nine films with much La or Zr, and only 0.4 to 0.6 of the four highest measured constants, those of Nb₂O₅, SrTa₂O₆, LaLuO₃ and a bismuth borate.", "electronic_dielectric_constant": 4.51, "static_dielectric_constant": 21.4, "mean_born_charges_e": {"Nb": 6.52, "O": -2.5, "Si": 4.17, "Ta": 6.42, "Ti": 4.98}}, "run_times": ["r²SCAN+rVV10 relaxation, perturbation theory with a field and Allen–Feldman sums in our DFT code, 6 runs (96 to 103 atoms): 499 to 697 s each on 16 vCPUs (AMD EPYC)."]}